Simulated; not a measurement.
{"material": "ZrRh₃ on GaN(10-10)", "family": "contacts to nitride semiconductors", "design": {"semiconductor": "GaN", "face": "(10-10)", "contact": "ZrRh3"}, "name": "ZrRh₃ on GaN(10-10)", "semiconductor": "GaN", "semiconductor_face": "(10-10)", "contact": "ZrRh3", "contact_structure": "relaxed from COD 1539035", "contact_space_group": "Pm-3m", "spin": "none, so any magnetic order is left out", "terminating_element": null, "segregated_element": null, "method": "Periodic cells of alternating semiconductor and contact, each with two interfaces and its own orientation of the contact, which takes the strain. The learned potential PET-MAD chose each cell's endings and arrangement. Our DFT code then relaxed all but the semiconductor's middle in r²SCAN (PAW, 480 eV). A barrier joins r²SCAN's Fermi level to the bulk's HSE06 band edges through the electrostatic potential in that middle, with spin–orbit coupling in the valence edge. It and the interface energy are means of the cell's two interfaces. The interface energy is against the bulk semiconductor and the strained contact, whose strain energy is the learned potential's, at the chemical potentials given, and against the pure element for any added atoms. A relaxation has settled once its forces are under 0.12 eV/Å and the next step promises under 0.03 eV, or once they are under 0.35 eV/Å and two steps have gained under 0.03 eV.", "check_against_measurements": {"summary": "This method failed its comparison with measurements on such contacts. Against published electron barriers of 13 contacts on GaN and AlN, it was 1.16 eV off (root mean square), though studies of n-type and p-type layers differ by more than that among themselves. Within one study, the difference between two contacts was 1.00 eV off, which is worse than the 0.42 eV of predicting none. AlGaN₂, BN, most compounds and interface energies are unchecked. That comparison came before the search was made to favour stoichiometric faces, and a rerun of most of its cases was still worse than predicting none. The calculated gaps of GaN and AlN are 3.15 and 5.61 eV, against a measured 3.43 (Liu et al., MRS Proceedings) and 6.02 (Physical Review B 82, 075208, 2010). So these values are this method's, and aren't known to be a real contact's.", "properties": {}}, "notes": ["with one cell, the barrier is that of the arrangement found, and another search could give a different one", "every interface is clean and at 0 K; the search lets the outer 3 to 4 Å of each crystal mix, which for a reactive metal can take up most or all of the contact, as that may be only 11 Å thick", "the search is short and can miss the lowest arrangement, and the barriers have no image lowering or band bending", "the k-mesh is shifted to leave out the zone's centre, so states at a band's very edge aren't sampled; a negative barrier means that the Fermi level lies in the band, and its size is rough", "VASP supplied the band edges' small steps from the k-mesh to the true extrema, and the spin–orbit shift"], "electron_barrier_eV": 1.21, "hole_barrier_eV": 1.95, "hse06_band_gap_eV": 3.15, "interface_energy_J_per_m2": 1.48, "values_are": "means over the cells", "cells_without_a_result": 0, "barrier_standard_error_eV": 0.27, "barrier_standard_error_is": "from the 0.27 eV by which such a contact's cells usually scatter", "chemical_potentials_against_the_elements_eV": {"Ga": -0.65, "N": -0.65, "Zr": -1.49, "Rh": -0.5}, "cells": [{"contact_face": "(111)", "contact_strains_percent": [-0.6, -6.5], "area_angstrom2": 49.7, "formula": "Ga48N48Rh34Zr12", "electron_barrier_eV": 1.21, "hole_barrier_eV": 1.95, "interface_energy_J_per_m2": 1.48, "rough_electron_barriers_at_the_semiconductors_upper_and_lower_faces_from_the_field_in_its_middle_eV": [1.44, 0.97], "k_mesh": [6, 4, 1], "largest_force_eV_per_angstrom": 0.06, "relaxation_settled": true, "thickest_mixed_layer_angstrom": 0.4, "contact_atoms": 46, "contact_atoms_over_3.6_angstrom_from_the_semiconductors": 28, "structure_from_the_learned_potential": {"lattice_angstrom": [[0.0, 5.194, 0.0], [-9.565, 0.0, 0.0], [0.777, 2.719, 36.108]], "species": ["Zr", "Zr", "Rh", "Rh", "Rh", "Rh", "Rh", "Rh", "Rh", "Rh", "Rh", "Rh", "Rh", "Rh", "Zr", "Zr", "N", "N", "Ga", "N", "Ga", "Ga", "N", "N", "Ga", "N", "Ga", "Ga", "Ga", "N", "N", "Ga", "N", "N", "N", "Ga", "N", "Ga", "Ga", "Ga", "N", "Ga", "N", "Ga", "N", "Ga", "N", "Ga", "N", "Ga", "N", "Ga", "N", "Ga", "N", "Ga", "N", "Ga", "N", "Ga", "N", "Ga", "N", "Ga", "N", "Ga", "N", "Ga", "N", "Ga", "N", "Ga", "N", "Ga", "N", "Ga", "N", "Ga", "N", "Ga", "N", "Ga", "N", "Ga", "N", "Ga", "N", "Ga", "Ga", "Ga", "N", "N", "N", "N", "Ga", "N", "N", "Ga", "Ga", "Ga", "N", "Ga", "Ga", "N", "N", "N", "Ga", "N", "N", "Ga", "Ga", "Zr", "Zr", "Rh", "Rh", "Ga", "Rh", "Rh", "Rh", "Rh", "Rh", "Rh", "Rh", "Zr", "Zr", "Rh", "Zr", "Zr", "Rh", "Rh", "Rh", "Rh", "Rh", "Rh", "Zr", "Zr", "Rh", "Rh", "Rh", "Rh", "Rh", "Rh"], "cartesian_positions_angstrom": [[-9.513, 2.641, -14.526], [-4.74, 5.228, -14.499], [-2.327, 1.353, -14.471], [-4.709, 2.626, -14.439], [-2.344, 3.932, -14.447], [-7.19, 1.328, -14.428], [-9.48, 5.216, -14.356], [-7.122, 3.971, -14.312], [-5.713, 1.27, -12.27], [-3.205, 0.126, -12.259], [-0.794, 3.921, -12.221], [-0.679, 1.329, -12.208], [-5.596, 3.861, -12.165], [-7.952, 2.671, -12.123], [-3.191, 2.701, -11.919], [-7.973, 0.083, -10.631], [-1.655, 3.211, -10.16], [-4.708, 3.242, -10.13], [-4.742, 5.241, -10.114], [-7.987, 3.211, -10.115], [-1.638, 5.213, -10.113], [-6.348, 2.598, -9.255], [-6.389, 0.639, -9.234], [-9.563, 0.625, -9.236], [-0.032, 2.584, -9.241], [-3.183, 0.663, -9.113], [-3.184, 2.601, -9.052], [-6.39, 5.187, -7.386], [-9.554, 5.182, -7.383], [-6.37, 3.229, -7.397], [-0.011, 3.225, -7.39], [-3.188, 5.2, -7.284], [-3.186, 3.252, -7.28], [-7.972, 0.633, -6.457], [-4.805, 0.639, -6.432], [-7.97, 2.592, -6.467], [-1.572, 0.637, -6.429], [-4.813, 2.593, -6.416], [-1.566, 2.59, -6.41], [-4.789, 0.0, -4.587], [-4.787, 3.24, -4.595], [-1.588, -0.001, -4.585], [-1.591, 3.24, -4.592], [-7.971, -0.0, -4.605], [-7.971, 3.234, -4.622], [-6.377, 2.599, -3.682], [-6.377, 0.642, -3.682], [-3.188, 2.599, -3.682], [-3.188, 0.642, -3.682], [0.0, 2.599, -3.682], [0.0, 0.642, -3.682], [-3.188, 0.002, -1.841], [-3.188, 3.239, -1.841], [0.0, 0.002, -1.841], [0.0, 3.239, -1.841], [-6.377, 0.002, -1.841], [-6.377, 3.239, -1.841], [-4.783, 2.599, -0.92], [-4.783, 0.642, -0.92], [-1.594, 2.599, -0.92], [-1.594, 0.642, -0.92], [-7.971, 2.599, -0.92], [-7.971, 0.642, -0.92], [-1.594, 0.002, 0.92], [-1.594, 3.239, 0.92], [-7.971, 0.002, 0.92], [-7.971, 3.239, 0.92], [-4.783, 0.002, 0.92], [-4.783, 3.239, 0.92], [-3.188, 2.599, 1.841], [-3.188, 0.642, 1.841], [0.0, 2.599, 1.841], [0.0, 0.642, 1.841], [-6.377, 2.599, 1.841], [-6.377, 0.642, 1.841], [0.0, 0.002, 3.682], [0.0, 3.239, 3.682], [-6.377, 0.002, 3.682], [-6.377, 3.239, 3.682], [-3.188, 0.002, 3.682], [-3.188, 3.239, 3.682], [-1.596, 2.599, 4.592], [-1.594, 0.644, 4.599], [-7.969, 2.599, 4.592], [-7.971, 0.644, 4.595], [-4.782, 2.599, 4.6], [-4.784, 0.642, 4.603], [-7.966, 5.201, 6.429], [-1.597, 5.199, 6.435], [-4.784, 5.198, 6.443], [-7.967, 3.245, 6.43], [-1.6, 3.243, 6.43], [-4.779, 3.24, 6.446], [-9.56, 0.652, 7.344], [-0.004, 2.606, 7.327], [-3.189, 0.64, 7.359], [-6.382, 0.647, 7.362], [-6.376, 2.604, 7.353], [-3.182, 2.596, 7.362], [-9.543, 5.224, 9.183], [-0.007, 3.281, 9.15], [-3.188, 5.198, 9.198], [-6.397, 5.215, 9.208], [-6.384, 3.264, 9.195], [-3.173, 3.246, 9.206], [-1.595, 0.674, 10.068], [-8.008, 2.61, 10.062], [-4.777, 0.64, 10.093], [-7.977, 0.69, 10.111], [-1.568, 2.682, 10.182], [-4.768, 2.644, 10.165], [-1.257, 0.38, 12.106], [-5.047, 0.245, 12.165], [-7.802, 1.196, 12.275], [-0.387, 2.978, 12.476], [-7.662, 3.925, 12.492], [-2.936, 3.526, 12.458], [-5.448, 2.848, 12.538], [-1.421, 1.512, 14.629], [-6.259, 1.424, 14.642], [-3.792, 5.318, 14.602], [-8.612, 2.751, 14.686], [-1.438, 4.048, 14.642], [-8.655, 5.366, 14.783], [-3.889, 2.716, 14.8], [-6.227, 4.071, 14.808], [-7.056, 2.755, 17.019], [-2.284, 5.379, 16.986], [-9.465, 4.058, 17.028], [-4.681, 1.444, 17.035], [-9.46, 1.471, 17.036], [-4.677, 4.064, 17.07], [-7.068, 5.356, 17.07], [-2.283, 2.78, 17.053], [-5.531, 5.374, 19.437], [-0.721, 2.768, 19.389], [-7.913, 1.476, 19.351], [-3.12, 4.07, 19.34], [-7.904, 4.062, 19.337], [-3.116, 1.466, 19.335], [-5.522, 2.768, 19.338], [-0.74, 5.363, 19.314]]}, "structure_relaxed_in_r2scan": {"lattice_angstrom": [[0.0, 5.194, 0.0], [-9.565, 0.0, 0.0], [0.764, 2.699, 36.131]], "species": ["Zr", "Zr", "Rh", "Rh", "Rh", "Rh", "Rh", "Rh", "Rh", "Rh", "Rh", "Rh", "Rh", "Rh", "Zr", "Zr", "N", "N", "Ga", "N", "Ga", "Ga", "N", "N", "Ga", "N", "Ga", "Ga", "Ga", "N", "N", "Ga", "N", "N", "N", "Ga", "N", "Ga", "Ga", "Ga", "N", "Ga", "N", "Ga", "N", "Ga", "N", "Ga", "N", "Ga", "N", "Ga", "N", "Ga", "N", "Ga", "N", "Ga", "N", "Ga", "N", "Ga", "N", "Ga", "N", "Ga", "N", "Ga", "N", "Ga", "N", "Ga", "N", "Ga", "N", "Ga", "N", "Ga", "N", "Ga", "N", "Ga", "N", "Ga", "N", "Ga", "N", "Ga", "Ga", "Ga", "N", "N", "N", "N", "Ga", "N", "N", "Ga", "Ga", "Ga", "N", "Ga", "Ga", "N", "N", "N", "Ga", "N", "N", "Ga", "Ga", "Zr", "Zr", "Rh", "Rh", "Ga", "Rh", "Rh", "Rh", "Rh", "Rh", "Rh", "Rh", "Zr", "Zr", "Rh", "Zr", "Zr", "Rh", "Rh", "Rh", "Rh", "Rh", "Rh", "Zr", "Zr", "Rh", "Rh", "Rh", "Rh", "Rh", "Rh"], "cartesian_positions_angstrom": [[-9.522, 2.651, -14.562], [-4.75, 5.249, -14.554], [-2.319, 1.367, -14.462], [-4.69, 2.649, -14.446], [-2.339, 3.941, -14.459], [-7.183, 1.338, -14.415], [-9.461, 5.234, -14.328], [-7.131, 3.976, -14.408], [-5.675, 1.322, -12.258], [-3.233, 0.161, -12.273], [-0.801, 3.933, -12.24], [-0.683, 1.362, -12.191], [-5.623, 3.894, -12.245], [-7.934, 2.66, -12.168], [-3.2, 2.75, -11.859], [-7.968, 0.078, -10.612], [-1.666, 3.209, -10.133], [-4.696, 3.244, -10.095], [-4.734, 5.235, -10.154], [-7.988, 3.236, -10.117], [-1.65, 5.218, -10.146], [-6.344, 2.603, -9.262], [-6.389, 0.637, -9.236], [-9.561, 0.627, -9.239], [-0.034, 2.592, -9.248], [-3.182, 0.667, -9.103], [-3.186, 2.603, -9.029], [-6.387, 5.186, -7.39], [-9.558, 5.183, -7.387], [-6.372, 3.231, -7.393], [-0.01, 3.228, -7.388], [-3.188, 5.198, -7.287], [-3.185, 3.254, -7.256], [-7.972, 0.637, -6.461], [-4.807, 0.641, -6.431], [-7.971, 2.595, -6.47], [-1.57, 0.639, -6.427], [-4.814, 2.594, -6.415], [-1.564, 2.59, -6.408], [-4.79, 0.0, -4.589], [-4.788, 3.241, -4.591], [-1.587, -0.0, -4.587], [-1.589, 3.241, -4.587], [-7.971, 0.0, -4.609], [-7.971, 3.234, -4.622], [-6.377, 2.599, -3.682], [-6.377, 0.642, -3.682], [-3.188, 2.599, -3.682], [-3.188, 0.642, -3.682], [0.0, 2.599, -3.682], [0.0, 0.642, -3.682], [-3.188, 0.002, -1.841], [-3.188, 3.239, -1.841], [0.0, 0.002, -1.841], [0.0, 3.239, -1.841], [-6.377, 0.002, -1.841], [-6.377, 3.239, -1.841], [-4.783, 2.599, -0.92], [-4.783, 0.642, -0.92], [-1.594, 2.599, -0.92], [-1.594, 0.642, -0.92], [-7.971, 2.599, -0.92], [-7.971, 0.642, -0.92], [-1.594, 0.002, 0.92], [-1.594, 3.239, 0.92], [-7.971, 0.002, 0.92], [-7.971, 3.239, 0.92], [-4.783, 0.002, 0.92], [-4.783, 3.239, 0.92], [-3.188, 2.599, 1.841], [-3.188, 0.642, 1.841], [0.0, 2.599, 1.841], [0.0, 0.642, 1.841], [-6.377, 2.599, 1.841], [-6.377, 0.642, 1.841], [0.0, 0.002, 3.682], [0.0, 3.239, 3.682], [-6.377, 0.002, 3.682], [-6.377, 3.239, 3.682], [-3.188, 0.002, 3.682], [-3.188, 3.239, 3.682], [-1.596, 2.598, 4.596], [-1.594, 0.643, 4.598], [-7.97, 2.599, 4.594], [-7.971, 0.645, 4.592], [-4.781, 2.599, 4.602], [-4.782, 0.643, 4.598], [-7.969, 5.201, 6.431], [-1.591, 5.199, 6.441], [-4.776, 5.198, 6.439], [-7.965, 3.246, 6.425], [-1.598, 3.244, 6.43], [-4.773, 3.242, 6.442], [-9.558, 0.655, 7.35], [-0.001, 2.606, 7.331], [-3.185, 0.644, 7.358], [-6.374, 0.651, 7.342], [-6.373, 2.604, 7.349], [-3.179, 2.596, 7.366], [-9.54, 5.224, 9.204], [-0.003, 3.281, 9.148], [-3.186, 5.2, 9.204], [-6.39, 5.213, 9.185], [-6.377, 3.264, 9.182], [-3.169, 3.249, 9.206], [-1.592, 0.672, 10.094], [-7.995, 2.613, 10.061], [-4.78, 0.644, 10.098], [-7.954, 0.698, 10.085], [-1.561, 2.673, 10.193], [-4.767, 2.653, 10.171], [-1.4, 0.323, 12.159], [-5.164, 0.297, 12.152], [-7.84, 1.216, 12.262], [-0.405, 2.992, 12.44], [-7.696, 3.909, 12.503], [-2.972, 3.48, 12.465], [-5.475, 2.872, 12.535], [-1.395, 1.507, 14.568], [-6.259, 1.435, 14.656], [-3.792, 5.325, 14.497], [-8.625, 2.724, 14.661], [-1.429, 4.011, 14.723], [-8.642, 5.342, 14.822], [-3.878, 2.711, 14.845], [-6.228, 4.081, 14.792], [-7.071, 2.745, 16.999], [-2.303, 5.371, 16.934], [-9.488, 4.055, 17.071], [-4.691, 1.428, 17.039], [-9.482, 1.471, 17.025], [-4.69, 4.054, 17.083], [-7.071, 5.346, 17.072], [-2.288, 2.769, 17.108], [-5.538, 5.353, 19.464], [-0.706, 2.757, 19.436], [-7.916, 1.463, 19.351], [-3.123, 4.066, 19.34], [-7.901, 4.047, 19.349], [-3.126, 1.454, 19.339], [-5.533, 2.751, 19.325], [-0.759, 5.356, 19.304]]}}], "notes_on_the_results": {"known_limit": "This design's search didn't favour stoichiometric faces.", "notes": ["the chemical potentials given are in the middle of the range that the two crystals allow; the search could add or remove atoms at those, as if from a reservoir, and the interface energy includes what that gained; had the two crystals been their only source, with pure elements left over, the same cells would give about 1.6 J/m², or less if those elements reacted in turn"]}, "run_times": ["structure search with the learned potential PET-MAD (142 atoms): 810 s on 16 vCPUs (AMD EPYC).", "r²SCAN relaxation in our DFT code (142 atoms): 316 s on 16 vCPUs (AMD EPYC).", "r²SCAN single point in our DFT code (142 atoms): 1,206 s on 16 vCPUs (AMD EPYC)."]}